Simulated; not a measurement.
{"formula": "AgB3O5", "space_group": "Pna2_1", "property": "Pockels effect", "method": {"name": "r²SCAN perturbation theory for χ⁽²⁾, the Raman tensors, the Born charges and the vibrations at Γ, in a clamped cell at 0 K and at low optical frequency", "program": "The DFT code, with our own scripts for combining those by Veithen, Gonze and Ghosez's formula", "known_error": "In our tests on ten bulk crystals with gaps over 1.5 eV in r²SCAN, a main entry was typically 16% from the measured one and 0.6 to 1.3 times it, but three or four times off against films of AlN and GaN, and other entries were rougher."}, "notes": ["r is in Voigt's notation, with x, y and z along a, b and c. Symmetry gives the entries that aren't listed, and all change sign in the inverted crystal.", "Each largest value is over all polarisations of the light and directions of the field. The field's sense, which isn't given, is the one that makes r positive, and its parts' signs follow that.", "A field E changes the refractive index n by −n³rE/2.", "The remaining notes are on the crystal's structure and ground state.", "r²SCAN puts Cu's and Ag's filled d levels too high, so such a compound's gap is typically 0.8 to 1.5 eV too narrow, and can close."], "values": {"largest_r_pm_per_V": 1.12, "largest_n3r_pm_per_V": 6.49, "largest_n3r_over_the_permittivity_along_the_field_pm_per_V": 0.83, "of_the_largest_r": {"light_polarised": "at θ = 48° from z and φ = 0° from x", "field": "at θ = 56° from z and φ = 0° from x", "electrons_part_pm_per_V": 0.71, "ions_part_pm_per_V": 0.41, "clamped_permittivity_along_the_field": 7.85, "vibrations_that_give_most": [{"frequency_cm-1": 78, "part_pm_per_V": 0.28, "kinetic_energy": "90% on Ag"}, {"frequency_cm-1": 78, "part_pm_per_V": 0.22, "kinetic_energy": "62% on Ag, 27% on O and 11% on B"}, {"frequency_cm-1": 115, "part_pm_per_V": 0.22, "kinetic_energy": "66% on Ag and 25% on O"}]}, "r_pm_per_V": {"r51": 0.93, "r13": 0.74, "r33": 0.5, "r42": -0.47, "r23": 0.41}, "electrons_parts_pm_per_V": {"r51": 0.55, "r13": 0.52, "r33": 0.38, "r42": -0.28, "r23": -0.26}, "ions_parts_pm_per_V": {"r51": 0.38, "r13": 0.21, "r33": 0.12, "r42": -0.18, "r23": 0.67}, "refractive_indices_for_light_polarised": {"along a": 1.818, "along b": 1.836, "along c": 1.773}}, "structure": {"cell": {"a": 10.349, "b": 8.317, "c": 3.874}, "sites": [["Ag", "4a", 0.0776, 0.0877, 0], ["B", "4a", 0.028, 0.3981, 0.4226], ["B", "4a", 0.1636, 0.7447, 0.1554], ["B", "4a", 0.1861, 0.4584, 0.9647], ["O", "4a", 0.035, 0.7448, 0.0617], ["O", "4a", 0.0727, 0.5072, 0.7214], ["O", "4a", 0.1324, 0.3518, 0.2137], ["O", "4a", 0.2058, 0.8882, 0.2849], ["O", "4a", 0.2352, 0.6095, 0.1166]], "relaxed_in": "r²SCAN", "starting_structure": "a calculated one from the Materials Project"}, "ground_state": {"method": "r²SCAN", "program": "dft", "energy_above_hull_meV_per_atom": 7, "magnetic_order": "none"}, "notes_on_the_results": {"notes": ["The electrons' response keeps r²SCAN's own gap, which is about 2.7 eV on its k-mesh, though a mesh can miss the band edges. The cell is clamped, as above its acoustic resonances, so the part that a piezoelectric strain adds is left out.", "The product n³r is largest for about the same light and field as r.", "The ratio of n³r to the clamped permittivity along the field is largest for about the same light and field as r.", "The remaining notes are on the crystal's structure and ground state.", "The crystal lies 7 meV per atom above another structure of this formula, one built by analogy with a form of LiB₃O₅, in space group Pna2_1 too but 11% larger in volume."]}, "run_times": {"this_property": ["r²SCAN DFPT Raman tensors and χ⁽²⁾ with their ground state (36 atoms, 54 k-points, further k-points of its own for the field's response): 1.9 min on 16 vCPUs (AMD EPYC).", "r²SCAN DFPT Γ-point phonons, permittivity and Born charges with their ground state (36 atoms, 60 k-points, further k-points of its own for the field's response): 3.3 min on 16 vCPUs (AMD EPYC).", "Together these used 83 vCPU-minutes."]}}